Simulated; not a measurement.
{"formula": "TlAg2CdCl8", "space_group": "P2/m", "property": "refractive index and optical absorption", "method": {"name": "r²SCAN+rVV10 by independent particles, moved to HSE06's gap, without excitons, local fields, phonons or spin–orbit coupling", "program": "dft", "known_error": "We have no test on magnets, and in our tests on 54 other crystals with direct gaps over 1.2 eV, it missed the refractive index measured below the gap by 3% on average."}, "notes": ["The onsets share the error of HSE06's gap. We have no test on such magnets, and in our tests on 44 magnetic insulators of 3d metals HSE06 missed the measured gap by 0.7 eV on average.", "The remaining notes are on the crystal's structure and ground state.", "r²SCAN+rVV10 can choose the wrong magnetic order, or give one to a crystal that really has none."], "caution": "Some of these results are doubtful; see the notes after them.", "values": {"refractive_index_at_long_wavelengths": 3.06, "electronic_permittivity": 9.38, "refractive_index_at_589_nm": 2.45, "refractive_index_at_589_nm_by_polarisation": {"along b": 1.83, "at 36° from c": 2.3, "at 41° from a": 3.17}, "birefringence_at_long_wavelengths": 2.233, "birefringence_at_589_nm": 1.334, "abbe_number": null, "onset_of_direct_absorption_at_1_per_μm_eV": 0.61, "onset_above_band_gap_eV": 0.01, "onset_of_direct_absorption_at_10_per_μm_eV": 0.61, "direct_absorption_at_589_nm_per_μm": 15, "efficiency_of_an_ideal_solar_cell_0.5_μm_thick_by_direct_absorption_percent": 14.3}, "structure": {"cell": {"a": 6.074, "b": 7.645, "c": 6.457, "beta": 94.46}, "sites": [["Tl", "1a", 0, 0, 0], ["Ag", "2l", 0.5, 0.2555, 0.5], ["Cd", "1b", 0, 0.5, 0], ["Cl", "2m", 0.2675, 0, 0.3514], ["Cl", "2n", 0.2567, 0.5, 0.3498], ["Cl", "4o", 0.2337, 0.2469, 0.8526]], "relaxed_in": "r²SCAN+rVV10", "starting_structure": "a calculated one from the Alexandria database"}, "ground_state": {"method": "r²SCAN+rVV10", "program": "dft", "energy_above_hull_meV_per_atom": 21, "magnetic_order": "antiferromagnetic"}, "notes_on_the_results": {"notes": ["Every transition is moved up by 0.32 eV, which makes the least direct gap 0.61 eV, as in HSE06. That is also its band gap, to within 0.02 eV.", "The transition across r²SCAN+rVV10's least direct gap is weak: its Kane energy 2|p|²/m is 0.09 eV, as a mean over polarisations. No transition at that point up to 3.0 eV higher has a mean Kane energy of 1 eV. But absorption is strong just above that gap, so the transition across the least direct gap doesn't describe the edge.", "Some polarisation reaches 1 per μm at 0.61 eV, and at 1.86 eV all of them do, a spread of 1.25 eV. The first polarisation lies along b and the last at 34° from c, 90° apart. In between, the strongest absorption falls back to 0.83 per μm, at 1.67 eV.", "Up to 8 eV, the mean ε₂, smoothed by 0.1 eV, has peaks of 17 at 0.7 eV, 0.59 at 1.4 eV, 3.5 at 2.1 eV and 1.8 at 4.7 eV.", "Light of 589 nm lies above the direct gap, so the index there is the real part of a complex one, which we haven't tested and which can change fast with the wavelength. The mean index doesn't rise from 656 nm to 486, where it is 2.68 and 2.12, so it has no Abbe number.", "Sunlight (AM1.5G) offers 62.3 mA/cm² above the band gap of 0.60 eV, of which a film 500 nm thick on a mirror, with no reflection at its front, absorbs 48.1. With only the radiative loss of a perfect absorber with that gap, a film's efficiency would be 14.3%. That is as uncertain as the absorption near the edge.", "The shift exceeds the gap that it corrects, so the strength of the absorption near the edge is uncertain. Where that absorption is strong, the index is uncertain too, even at long wavelengths. In a magnet one shift for all transitions is crude, and those within an ion's own shell, which colour many such crystals, are missing. If p, d or f levels of Tl form a band edge, spin–orbit coupling mixes them, which can brighten a weak or forbidden transition, though not one that parity forbids, and can shrink the spread between polarisations.", "The remaining notes are on the crystal's structure and ground state.", "The crystal's strongest bonds, judged by their lengths, formed layers before its relaxation, and now form a three-dimensional network.", "In r²SCAN+rVV10, a gap as narrow as this crystal's is often half the real one, or less."]}, "run_times": {"this_property": ["HSE06 single point with band energies, 2 runs (24 atoms, 16 k-points, spin-polarised): 34 s (bands at 4 k-points) and 63 s (bands at 7 k-points) on 32 vCPUs.", "PBEsol+U single point (24 atoms, 6 k-points, spin-polarised): 12 s on 4 vCPUs (AMD EPYC).", "HSE06 single point (24 atoms, 16 k-points, spin-polarised): 42 s on 32 vCPUs (AMD EPYC).", "r²SCAN+rVV10 single point with independent-particle optics (24 atoms, 200 k-points, 236 bands, k·p interpolation between the k-points, spin-polarised): 4.4 min on 16 vCPUs (Intel Xeon).", "r²SCAN+rVV10 single point with independent-particle optics (24 atoms, 200 k-points, 1 k-point for the optics, 30 empty bands, spin-polarised): 77 s on 16 vCPUs (AMD EPYC).", "Together these used 2.8 vCPU-hours."]}}